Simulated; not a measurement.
{"formula": "Sc8GeSe4S3", "space_group": "R-3m", "property": "band gap", "method": {"name": "HSE06, without phonons or spin–orbit coupling", "program": "dft", "known_error": "In our tests HSE06 closed several narrow gaps, of up to 0.3 eV, and an optical one of 0.75 eV. A zero can also be false where the real crystal has a lower symmetry."}, "notes": ["The calculation keeps the crystal's symmetry, so it could miss a gap that needs orbitals or charges to order, or atoms to pair."], "structure": {"cell": {"a": 7.573, "c": 18.804}, "sites": [["Sc", "6c", 0, 0, 0.2592], ["Sc", "18h", 0.166, 0.834, 0.5905], ["Ge", "3a", 0, 0, 0], ["Se", "3b", 0, 0, 0.5], ["Se", "9d", 0.5, 0, 0.5], ["S", "9e", 0.5, 0, 0]], "relaxed_in": "r²SCAN", "starting_structure": "a calculated one from the Alexandria database"}, "values": {"band_gap_eV": 0.0}, "ground_state": {"method": "r²SCAN", "program": "dft", "energy_above_hull_meV_per_atom": 26, "band_gap_eV": 0.0, "magnetic_order": "none"}, "run_times": {"this_property": ["HSE06 single point with band energies (16 atoms, 4×4×4 k-mesh, bands at 6 k-points): 58 s on 16 vCPUs (AMD EPYC)."]}}